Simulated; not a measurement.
{"formula": "Y2Rh2Ag", "space_group": "P4/mbm", "property": "Bader charges", "method": {"name": "r²SCAN, with Bader's analysis of the density", "program": "our DFT code", "known_error": "In our tests on over 100 crystals, our DFT code's and VASP's mean charges of an element differed by 0.01 e in the median, and by about 0.3 e at most, in perchlorates, where our DFT code's match a calculation with all the electrons."}, "notes": ["A Bader charge is not an oxidation state: in a salt it's usually smaller, and in an alloy it also counts how the atoms share the space.", "Our own script averages the atoms' charges, and gives any maximum of the density on a bond between two like atoms of a non-metal or metalloid to those atoms.", "Electrons between the atoms, as in an electride, count as an atom's unless the density has a maximum there."], "structure": {"cell": {"a": 7.364, "c": 3.744}, "sites": [["Y", "4g", 0.1694, 0.6694, 0], ["Rh", "4h", 0.3665, 0.8665, 0.5], ["Ag", "2b", 0, 0, 0.5]], "relaxed_in": "r²SCAN", "starting_structure": "a calculated one from the Alexandria database"}, "values": {"mean_charges_e": {"Y": 1.66, "Rh": -1.37, "Ag": -0.59}, "mean_basin_volumes_Å3": {"Y": 15.0, "Rh": 23.9, "Ag": 23.9}}, "ground_state": {"method": "r²SCAN", "program": "our DFT code", "energy_above_hull_meV_per_atom": 42, "magnetic_order": "none"}, "run_times": {"this_property": ["Our DFT code, r²SCAN single point with Bader charges (10 atoms, 448 k-points): 30 s on 4 vCPUs (AMD EPYC)."]}}